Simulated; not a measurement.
{"formula": "Sr2Pd3ZnGe4", "space_group": "P-4m2", "property": "relaxed structure and formation energy", "method": {"name": "r²SCAN", "program": "dft", "known_error": "On alloys and other crystals with few anions or none in our tests, it missed measured formation enthalpies by 0.05 eV per atom and volumes by 1.5% on average. Its competing phases and elements may have used any of our builds. Put on one zero, their energies agreed within 0.13 meV per atom in nine of ten, but about one magnetic run in fifty ended in another state."}, "notes": ["A learned potential took the relaxation's first steps, and DFT finished it. No distortion of lower symmetry was looked for, except any that an order of spins or orbitals brings, so the crystal may be unstable against one.", "The hull is built from a list of measured and predicted phases of these elements, in the same method. Most of those were relaxed by a learned potential and then loosely by DFT, which in a few left the potential's cell as it was.", "In our tests the cohesive energies of 22 transition metals missed by 0.4 eV per atom on average, and a compound carries its elements' errors in proportion.", "The states at the Fermi level are averaged over about 0.1 eV.", "A label such as Pd1 counts that element's sites, in the structure's order.", "Our list of phases has no other structure of this formula, so none was compared."], "structure": {"cell": {"a": 4.374, "c": 10.367}, "sites": [["Sr", "2g", 0, 0.5, 0.2504], ["Pd", "1a", 0, 0, 0], ["Pd", "2g", 0, 0.5, 0.6239], ["Zn", "1b", 0.5, 0.5, 0], ["Ge", "1c", 0.5, 0.5, 0.5], ["Ge", "1d", 0, 0, 0.5], ["Ge", "2g", 0, 0.5, 0.8687]], "relaxed_in": "r²SCAN", "before_relaxation": {"source": "a calculated one from the Alexandria database", "space_group": "P-4m2", "cell": {"a": 4.395, "c": 10.525}, "sites": [["Sr", "2g", 0, 0.5, 0.2502], ["Pd", "1a", 0, 0, 0], ["Pd", "2g", 0, 0.5, 0.6261], ["Zn", "1b", 0.5, 0.5, 0], ["Ge", "1c", 0.5, 0.5, 0.5], ["Ge", "1d", 0, 0, 0.5], ["Ge", "2g", 0, 0.5, 0.8672]]}}, "values": {"formation_energy_eV_per_atom": -0.635, "energy_above_hull_meV_per_atom": 33, "cohesive_energy_eV_per_atom": 3.92, "band_gap_eV": 0.0, "states_at_fermi_level_per_eV_per_atom": 0.44, "unenhanced_sommerfeld_coefficient_mJ_per_K2_per_mol_of_atoms": 1.04, "density_g_per_cm3": 7.12, "volume_Å3_per_atom": 19.83, "magnetic_order": "none", "dimensions_of_bonding": 3, "is_polar": false, "nearest_neighbours_Å": {"Pd–Ge": 2.54, "Zn–Ge": 2.58, "Sr–Ge": 3.33}, "neighbours": {"Sr": "8 Ge (4 at 3.33 and 4 at 3.39 Å), 6 Pd (4 at 3.36 and 2 at 3.39 Å) and 2 Zn at 3.39 Å [1 more Ge at 3.96 Å]", "Pd1": "4 Ge at 2.58 Å, 4 Zn at 3.09 Å and 4 Sr at 3.39 Å", "Pd2": "5 Ge at 2.54 Å and 4 Sr at 3.36 Å", "Zn": "4 Ge at 2.58 Å, 4 Pd at 3.09 Å and 4 Sr at 3.39 Å", "Ge1 and Ge2": "4 Pd at 2.54 Å, 4 Ge at 3.09 Å and 4 Sr at 3.39 Å", "Ge3": "3 Pd (1 at 2.54 and 2 at 2.58 Å), 2 Zn at 2.58 Å and 4 Sr at 3.33 Å [1 more Sr at 3.96 Å]"}, "lowest_mixture_of_other_formulas": [{"formula": "Sr2PdGe3", "space_group": "Fmmm", "share_of_atoms": 0.3, "formation_energy_eV_per_atom": -0.753, "structure_is_from": "Alexandria"}, {"formula": "SrPd2Ge2", "space_group": "I4/mmm", "share_of_atoms": 0.25, "formation_energy_eV_per_atom": -0.731, "structure_is_from": "the Materials Project"}, {"formula": "SrPdGe3", "space_group": "I4mm", "share_of_atoms": 0.25, "formation_energy_eV_per_atom": -0.561, "structure_is_from": "the Materials Project"}, {"formula": "PdZn", "space_group": "P4/mmm", "share_of_atoms": 0.2, "formation_energy_eV_per_atom": -0.596, "structure_is_from": "the Materials Project"}], "energy_above_that_mixture_meV_per_atom": 33}, "notes_on_the_results": {"notes": ["The formation energy is relative to fcc Sr (ferromagnetic in r²SCAN, unlike the real metal; the moments lower that metal by about 8 meV per Sr atom), fcc Pd (ferromagnetic in r²SCAN, unlike the real metal; the moments lower that metal by about 10 meV per Pd atom), hcp Zn and diamond Ge.", "No lower state came from starting with parallel or opposed spins."]}, "run_times": {"relaxation_and_ground_state": ["The learned potential PET-MAD, first guess at the structure, which DFT may not use (10 atoms): 15 s on 4 vCPUs (AMD EPYC).", "r²SCAN single point, 9 runs (10 atoms): from 15 s (192 k-points, light settings) to 42 s (192 k-points, spin-polarised, light settings) on 4 vCPUs (AMD EPYC), summing to 3.6 min.", "r²SCAN single point, 3 runs (20 atoms, spin-polarised, light settings): from 12 s (98 k-points) to 18 s (96 k-points) on 16 vCPUs (AMD EPYC), summing to 43 s.", "r²SCAN relaxation, 2 runs (10 atoms, 4 steps): 10 s (196 k-points) and 17 s (432 k-points) on 16 vCPUs (AMD EPYC).", "r²SCAN single point with band energies (10 atoms, 256 k-points, bands at 115 k-points): 16 s on 16 vCPUs (AMD EPYC).", "Together these used 38 vCPU-minutes."]}}